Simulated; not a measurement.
{"formula": "AlP", "space_group": "F-43m", "property": "point defect", "of": {"defect": "Al on P's site"}, "method": {"name": "HSE06 supercell at one k-point, with the atoms relaxed from where r²SCAN left them after a search in PBEsol, and corrected for its size, with r²SCAN's changes of energy in a larger supercell of 128 atoms", "program": "VASP 6.6.1, with our DFT code for the band gap and the permittivities, and pydefect 0.10.1 for the correction", "known_error": "This sort of defect wasn't checked systematically, but donors' levels deeper than 0.1 eV were 0.3 eV from measured ones on average, and anion vacancies' 0.5 eV; those tests had no larger supercell and no relaxation in the hybrid."}, "notes": ["The remaining notes are on the crystal's structure and ground state.", "The gap in r²SCAN is typically 20 to 30% too narrow, by our tests."], "caution": "Some of these results are doubtful; see the notes after them.", "values": {"host_band_gap_eV": 2.29, "stable_charges": [4, 1, 0, -1], "further_charges_may_be_stable": true, "transition_levels": [{"charges": "+4/+1", "above_valence_band_eV": 0.46, "below_conduction_band_eV": 1.83}, {"charges": "+1/0", "above_valence_band_eV": 1.16, "below_conduction_band_eV": 1.14}, {"charges": "0/-1", "above_valence_band_eV": 1.52, "below_conduction_band_eV": 0.77}], "capture_of_a_carrier": {"charge_before": 0, "captures": "hole", "zero_phonon_line_eV": 1.16, "relaxation_energy_eV": 0.37, "mean_phonon_energy_meV": 36, "huang_rhys_factor": 10.3, "classical_barrier_to_nonradiative_capture_eV": 0.42, "emission_peak_if_radiative_eV": 0.79, "emission_width_at_300_K_eV": 0.35}}, "structure": {"cell": {"a": 5.479}, "sites": [["Al", "4a", 0, 0, 0], ["P", "4c", 0.25, 0.25, 0.25]], "relaxed_in": "r²SCAN", "starting_structure": "a measured one from the Crystallography Open Database"}, "ground_state": {"method": "r²SCAN", "program": "our DFT code", "energy_above_hull_meV_per_atom": 0, "magnetic_order": "none"}, "notes_on_the_results": {"notes": ["Charges from +4 to −2 were calculated, in a supercell of 54 atoms whose images lie 11.6 Å apart. There, at one mean-value k-point, away from Γ, VASP relaxed 23 defect structures with PBEsol, and then, with r²SCAN, the best at each charge that the defect held. A relaxation stops, often at its first step in the second functional, once it is predicted to gain under 4 meV more in the first or 8 meV in the second, and that gain is counted. One that runs out of steps may have up to 50 meV left. The size correction (after Kumagai and Oba) uses a static permittivity of 9.5.", "VASP then relaxed the perfect cell and seven of the defect's structures in HSE06, on the same lattice. The perfect cell's atoms hardly moved. The valence-band top is the perfect cell's highest level, moved by r²SCAN's step from its k-point to the true top, and the gap of 2.3 eV is HSE06's by our DFT code.", "With r²SCAN, VASP also relaxed the states that are stable or nearly so in a larger supercell, of 128 atoms whose images lie 15.5 Å apart, and corrected them likewise. That changed their energies by +0.09 eV at +4, +0.12 eV at +3, +0.22 eV at +2, +0.06 eV at +1, +0.12 eV at 0, +0.02 eV at −1 and −0.10 eV at −2. HSE06 wasn't run in that cell, and its energies at those charges are given the same changes.", "As the Fermi level rises through the gap, the defect's charge goes from +4 to +1, then 0, then −1. (+4/+1) lies 0.46 eV above the valence-band top and 1.83 eV below the conduction-band bottom. It takes more than one electron at once, but there the charge +3 lies 0.05 eV higher and +2 lies 0.05 eV higher, so near that a negative U isn't shown. (+1/0) lies 1.16 eV above the valence-band top and 1.14 eV below the conduction-band bottom. (0/−1) lies 1.52 eV above the valence-band top and 0.77 eV below the conduction-band bottom.", "Counting from the valence-band top, the study from r²SCAN's energies, in the same gap, has (+4/+1) at 0.44 eV; (+1/0) at 1.22 eV; (0/−1) at 1.49 eV.", "At a charge of −1, with one unpaired electron and 81% of the atoms' spin on three Al and two P, it has 4 Al at 2.42 to 2.50 Å, where P had 4 Al at 2.37 Å. At a charge of 0, it has 4 Al at 2.42 to 2.66 Å, where P had 4 Al at 2.37 Å, and lies 0.3 Å off the site. At a charge of +1, with one unpaired electron and 39% of the atoms' spin on two Al, it has 4 Al at 2.46 to 2.83 Å, where P had 4 Al at 2.37 Å. At a charge of +4, it has 3 P at 2.49 Å and 3 Al at 2.80 to 2.88 Å, where P had 4 Al at 2.37 Å, and lies 2.0 Å off the site.", "The defect's own relaxation in HSE06 gained 0.01 eV at +4, 0.01 eV at +3, 0.02 eV at +2, 0.01 eV at +1, 0.00 eV at 0, 0.00 eV at −1 and 0.00 eV at −2.", "At a charge of 0 the defect can capture a hole from the valence-band top, which frees 1.16 eV. The atoms then move, by 2.7 amu^½ Å in mass-weighted distance, and give 0.37 eV to phonons, so the emission peaks at 0.79 eV. Of that relaxation, 0.06 eV is the correction for the cell's size, mostly for the ions' polarisation beyond it. The motion and its forces are only those within the cell. By the forces that set off that motion, the phonons' mean energy is 36 meV, and so the Huang–Rhys factor is 10. That makes the band 0.27 eV wide at half its height in the cold, and 0.35 eV at 300 K. The two states' parabolas cross 0.42 eV up, which is the classical barrier to capture without light. Any error in HSE06's gap passes into these energies. Stiff modes rule the phonons' mean energy, so the Huang–Rhys factor is a lower bound. In our one test, HSE06 put the emission of C in GaN 0.6 eV too low.", "No charge more positive than +4 was calculated, though it may reach one, so a level may be missing. At a charge of +4 it has moved so far that it is really an interstitial beside a vacancy. Only the nearest neighbours are listed, so longer bonds may be left out."]}, "run_times": {"this_property": ["Our DFT code, r²SCAN single point (2 atoms, 6×6×6 k-mesh): 3 s on 4 vCPUs (Intel Xeon).", "Our DFT code, HSE06 single point with band energies (2 atoms, 6×6×6 k-mesh, bands at 2 k-points): 7 s on 16 vCPUs (Intel Xeon).", "Our DFT code, r²SCAN single point with band energies (2 atoms, 432 k-points, bands at 4 k-points): 3 s on 4 vCPUs (Intel Xeon).", "Our DFT code, r²SCAN DFPT Γ-point phonons, permittivity and Born charges with their ground state (2 atoms, 6×6×6 k-mesh, 6×6×6 k-mesh for the density and further k-points of its own for the field's response): 7 s on 4 vCPUs (Intel Xeon).", "pydefect, finite-size charge corrections, 44 runs: 2 to 3 s each on 4 vCPUs, summing to 95 s.", "Its runs, timed or not, include those on the perfect crystal, and the semilocal search for the defect's structures."]}}